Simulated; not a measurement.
{"formula": "ScAuGe", "space_group": "P6_3mc", "property": "relaxed structure and formation energy", "method": {"name": "r²SCAN", "program": "our DFT code", "known_error": "On alloys and other crystals with few anions or none in our tests, it missed measured formation enthalpies by 0.05 eV per atom and volumes by 1.5% on average."}, "notes": ["A learned potential took the relaxation's first steps, and DFT finished it. No distortion of lower symmetry was looked for, except any that an order of spins or orbitals brings, so the crystal may be unstable against one.", "The values with spin–orbit coupling rest on a further run, with no atom moved. All the others leave it out. In our tests on six compounds, our DFT code and VASP differed by 0.01 eV per atom on average in the coupling's effect on the formation energy.", "The hull is built from a list of measured and predicted phases of these elements, in the same method. Most of those were relaxed by a learned potential and then loosely by DFT, which in a few left the potential's cell as it was.", "In our tests the cohesive energies of 22 transition metals missed by 0.4 eV per atom on average, and a compound carries its elements' errors in proportion.", "The states at the Fermi level are averaged over about 0.1 eV.", "The formation energy is relative to hcp Sc (ferromagnetic in r²SCAN, unlike the real metal; the moments lower it by about 40 meV per atom), fcc Au and diamond Ge."], "structure": {"cell": {"a": 4.324, "c": 6.913}, "sites": [["Sc", "2a", 0, 0, 0], ["Au", "2b", "1/3", "2/3", 0.195], ["Ge", "2b", "1/3", "2/3", 0.7979]], "relaxed_in": "r²SCAN", "before_relaxation": {"source": "a measured one from the Crystallography Open Database", "space_group": "P6_3mc", "cell": {"a": 4.308, "c": 6.846}, "sites": [["Sc", "2a", 0, 0, 0], ["Au", "2b", "1/3", "2/3", 0.1988], ["Ge", "2b", "1/3", "2/3", 0.7968]]}}, "values": {"formation_energy_eV_per_atom": -0.786, "energy_above_hull_meV_per_atom": 0, "cohesive_energy_eV_per_atom": 4.56, "band_gap_eV": 0.0, "states_at_fermi_level_per_eV_per_atom": 0.14, "unenhanced_sommerfeld_coefficient_mJ_per_K2_per_mol_of_atoms": 0.33, "density_g_per_cm3": 9.33, "volume_Å3_per_atom": 18.65, "magnetic_order": "none", "formation_energy_with_spin_orbit_eV_per_atom": -0.812, "band_gap_with_spin_orbit_eV": 0.0, "states_at_fermi_level_with_spin_orbit_per_eV_per_atom": 0.14, "dimensions_of_bonding": 3, "is_polar": true, "nearest_neighbours_Å": {"Au–Ge": 2.6, "Sc–Au": 2.84}, "neighbours": {"Sc": "6 Au (3 at 2.84 and 3 at 3.27 Å), 6 Ge (3 at 2.86 and 3 at 3.24 Å) and 2 Sc at 3.46 Å", "Au": "4 Ge (3 at 2.60 and 1 at 2.75 Å) and 6 Sc (3 at 2.84 and 3 at 3.27 Å)", "Ge": "4 Au (3 at 2.60 and 1 at 2.75 Å) and 6 Sc (3 at 2.86 and 3 at 3.24 Å)"}, "lowest_mixture_of_other_formulas": [{"formula": "ScAu2", "space_group": "I4/mmm", "share_of_atoms": 0.5, "formation_energy_eV_per_atom": -0.874, "structure_is_from": "the Materials Project"}, {"formula": "ScGe", "space_group": "Cmcm", "share_of_atoms": 0.333, "formation_energy_eV_per_atom": -0.895, "structure_is_from": "the Materials Project"}, {"formula": "Ge", "share_of_atoms": 0.167}], "energy_above_that_mixture_meV_per_atom": -51}, "measured": ["Measured at an unlisted temperature: a = 4.308 Å and c = 6.846 Å (Pöttgen et al., Journal of Alloys and Compounds, 1996; COD 1510169). The relaxed volume is 1.7% larger. In the measured cell, the relaxed fractional coordinates put every atom within 0.02 Å of its measured place.", "Measured: volume 18.34 Å³/atom (diffraction)."], "notes_on_the_results": {"notes": ["Another structure of this formula, one from the Materials Project in space group F-43m, lies 11 meV per atom above the crystal.", "The relaxed crystal is itself among the listed phases, one from the Materials Project, and the Materials Project or the COD lists a sample in its space group.", "No lower state came from starting with parallel spins.", "It has no gap, as the valence and conduction bands overlap, by at least 0.37 eV.", "With spin–orbit coupling it has no gap, as the valence and conduction bands overlap by at least 0.42 eV. Without it there is none, as they overlap by at least 0.37 eV. The two overlaps come from different k-points, so a change in them needn't all be the coupling's."]}, "run_times": {"relaxation_and_ground_state": ["Our DFT code, r²SCAN single point, 5 runs (6 atoms): from 7 s (320 k-points, light settings) to 22 s (1,008 k-points) on 4 vCPUs, summing to 66 s.", "Our DFT code, r²SCAN relaxation (6 atoms, 486 k-points, 5 steps): 9 s on 16 vCPUs (Intel Xeon 6975P-C).", "Our DFT code, r²SCAN single point with band energies (6 atoms, 486 k-points, bands at 174 k-points): 2 s on one H100 GPU.", "Our DFT code, r²SCAN single point with band energies (6 atoms, 486 k-points, bands at 504 k-points): 11 s on 16 vCPUs (AMD EPYC 9R45).", "Our DFT code, r²SCAN single point with band energies, 2 runs (6 atoms, 486 k-points): 11 s (bands at 16 k-points) and 14 s (bands at 6 k-points) on 4 vCPUs.", "Our DFT code, r²SCAN single point with density of states (6 atoms, 245 k-points, 1,960-point k-mesh for the density of states): 19 s on 4 vCPUs (Intel Xeon Platinum 8375C).", "Our DFT code, r²SCAN+SOC single point with density of states (6 atoms, 245 k-points, 1,960-point k-mesh for the density of states): 4 s on one H100 GPU.", "Our DFT code, r²SCAN+SOC single point with band energies (6 atoms, 245 k-points, bands at 10 k-points): 9 s on 16 vCPUs (Intel Xeon 6975P-C).", "Together these used 15 vCPU-minutes and 7 s of an H100."]}}